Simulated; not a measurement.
{"formula": "CsLaGeI6", "space_group": "P312", "property": "spin–orbit splittings at the band edges", "method": {"name": "r²SCAN with spin–orbit coupling", "program": "dft", "known_error": "In our tests on 11 semiconductors with no atom heavier than tellurium, r²SCAN's split-off energies were typically 5% under the measured ones (in Carrier and Wei, arXiv:cond-mat/0403409), while its gaps are usually too narrow, and its spin splittings have had only one test against measurement (Sakano et al., arXiv:1205.3005)."}, "notes": ["The bands, and so the gap, were made self-consistent with spin–orbit coupling, with no atom moved.", "Coordinates of k are in the reciprocal axes of the conventional cell.", "The remaining notes are on the crystal's structure and ground state.", "The gap of a halide in r²SCAN+rVV10 is typically 25 to 35% too narrow, by our tests.", "With spin–orbit coupling a gap in r²SCAN+rVV10 is usually too narrow, so it needn't be nearer the real one than the gap without."], "values": {"r²SCAN_gap_without_the_coupling_eV": 3.05, "r²SCAN_gap_with_the_coupling_eV": 2.9, "valence_top_at": "H", "conduction_bottom_at": "near k = (0.33, 0.33, 0.25)", "valence_spin_splitting_meV": 80, "conduction_spin_splitting_meV": 24}, "structure": {"cell": {"a": 8.039, "c": 7.888}, "sites": [["Cs", "1a", 0, 0, 0], ["La", "1d", "1/3", "2/3", 0.5], ["Ge", "1f", "2/3", "1/3", 0.5], ["I", "6l", 0.3902, 0.0155, 0.7286]], "relaxed_in": "r²SCAN+rVV10", "starting_structure": "a calculated one from the Alexandria database"}, "ground_state": {"method": "r²SCAN+rVV10", "program": "dft", "energy_above_hull_meV_per_atom": 74, "magnetic_order": "none"}, "notes_on_the_results": {"notes": ["Without the coupling, neither edge is a threefold level that lies clear of the other bands, so no split-off energy is given.", "Spins at the valence edge: the band's two branches lie 80 meV apart, with their spins along [0 0 1]. The edge is a valley away from the k-points at which time reversal makes them meet, so it has no linear coefficient. Of such points the band comes nearest to the edge at L, 77 meV lower, near which its branches part by 2αk, with α of 0.36 eV Å roughly along [0 3 2], 0.28 along [2 1 0], and 0.13 at right angles to both.", "Spins at the conduction edge: the band's two branches lie 24 meV apart, with their spins along [0 0 1]. The edge is a valley away from the k-points at which time reversal makes them meet, so it has no linear coefficient. Of such points the band comes nearest to the edge at L, 113 meV higher, near which its branches part by 2αk, with α of 0.15 eV Å roughly along [0 3 −1], 0.13 along [2 1 0], and next to nothing at right angles to both."]}, "run_times": {"this_property": ["r²SCAN single point, 2 runs (9 atoms): 12 s (3×3×3 k-mesh) and 25 s (5×5×5 k-mesh) on 4 vCPUs (Intel Xeon).", "r²SCAN single point with band energies, 2 runs (9 atoms, 3×3×3 k-mesh): 38 s (bands at 40 k-points) and 41 s (bands at 36 k-points) on 4 vCPUs (Intel Xeon).", "r²SCAN single point with band energies (9 atoms, 3×3×3 k-mesh, bands at 63 k-points): 20 s on 16 vCPUs (Intel Xeon).", "r²SCAN+SOC single point with band energies (9 atoms, 3×3×3 k-mesh, with a search for the band edges over many further k-points): 55 s on 16 vCPUs (Intel Xeon).", "Together these used 28 vCPU-minutes."]}}